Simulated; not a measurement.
{"formula": "Ag3AuSe2", "space_group": "I4_132", "property": "point defect", "of": {"defect": "Sr on Ag's site"}, "method": {"name": "HSE06 supercell at one k-point, with the atoms held where r²SCAN left them after a search in PBEsol, and corrected for its size", "program": "VASP 6.6.1, with our DFT code for the band gap and the permittivities, and pydefect 0.10.1 for the correction"}, "notes": ["Only the nearest neighbours are listed, so longer bonds may be left out.", "A shallow level's depth isn't the hybrid's own, since the model takes its mass and permittivity from the study in r²SCAN.", "The remaining notes are on the crystal's structure and ground state.", "r²SCAN puts Cu's and Ag's filled d levels too high, so such a compound's gap is typically 0.6 to 1.1 eV too narrow, and can close."], "caution": "Some of these results are doubtful; see the notes after them.", "structure": {"cell": {"a": 10.036}, "sites": [["Ag", "24f", 0.3708, 0, 0.25], ["Au", "8a", 0.125, 0.125, 0.125], ["Se", "16e", 0.2675, 0.2675, 0.2675]], "relaxed_in": "r²SCAN", "starting_structure": "a measured one from the Crystallography Open Database"}, "values": {"host_band_gap_eV": 0.89, "stable_charges": [1, 0], "transition_levels": [{"charges": "+1/0", "above_valence_band_eV": 0.89, "below_conduction_band_eV": 0.0, "kind": "shallow donor"}]}, "ground_state": {"method": "r²SCAN", "program": "our DFT code", "energy_above_hull_meV_per_atom": 0, "magnetic_order": "none"}, "notes_on_the_results": {"notes": ["Charges from +1 to −1 were calculated, in a supercell of 48 atoms whose images lie 10.0 Å apart. There, at one mean-value k-point, away from Γ, VASP relaxed ten defect structures with PBEsol, and then, with r²SCAN, the best at each charge that the defect held. A relaxation stops, often at its first step in the second functional, once it is predicted to gain under 4 meV more in the first or 8 meV in the second, and that gain is counted. One that runs out of steps may have up to 50 meV left. The size correction (after Kumagai and Oba) uses a static permittivity of 21, from our DFT code's perturbation theory with r²SCAN. That functional gives this crystal a direct gap of only 0.43 eV, so the permittivity is a rough one, from a coarse k-mesh that avoids the points of high symmetry.", "VASP then ran HSE06 on two of the defect's structures and on the perfect cell, with the atoms held. Those are the states that were stable in r²SCAN or might become so, and the hybrid hasn't tested any other charge. The valence-band top is the perfect cell's highest level, moved by r²SCAN's step from its k-point to the true top, and the gap of 0.9 eV is HSE06's by our DFT code. These values leave out spin–orbit coupling, which widens the ground state's gap by 0.02 eV.", "As the Fermi level rises through the gap, the defect's charge goes from +1 to 0. (+1/0) is shallow: no deeper state of its electron was found, and a hydrogen-like model with a calculated band mass of 0.2 free-electron masses binds it by under 0.01 eV. No negative state was found to be stable in the gap.", "Counting from the valence-band top, the study from r²SCAN's energies, in the same gap, has (+1/0) shallow, under 0.01 eV from the conduction-band bottom by a hydrogen-like model.", "At a charge of +1, it has 4 Se at 2.92 to 3.03 Å, 4 Ag at 3.25 to 3.48 Å and 2 Au at 3.38 Å, where Ag had 4 Se at 2.76 to 2.88 Å, 4 Ag at 3.04 to 3.11 Å and 2 Au at 3.04 Å, and lies 0.4 Å off the site.", "In HSE06 some of the charge is in a band at a charge of 0, so that state is left out.", "At a charge of −1 the extra electrons spread widely from each of the search's usual starting structures that settled in PBEsol, whose conduction band lies too low. So four distorted starting structures were relaxed again at a k-point where that band lies 0.91 eV higher. None gave a settled structure with those electrons localised in the gap. A DX centre isn't ruled out.", "These further numbers aren't settled. A state at a charge of 0 isn't counted, since some of the charge is in a band. If it is counted, then by HSE06's own states, at +1 and 0, (+1/0) lies 0.56 eV inside the conduction band. The energy of so spread an electron depends on the cell. At its one k-point, the perfect crystal's lowest empty level lies 0.77 eV above the conduction-band bottom, and the electron gains up to 0.13 eV by exchange with itself.", "The remaining notes are on the crystal's structure and ground state.", "The ground state's band edges weren't searched for again with spin–orbit coupling, so its gap with that may be too wide."], "on_the_method": {"known_error": "Twenty donors' levels were 0.13 eV from measured ones on average, but the eight deeper than 0.1 eV were 0.3 off and the worst 1.2."}}, "run_times": {"this_property": ["Our DFT code, HSE06 single point, 2 runs (24 atoms, 3×3×3 k-mesh): 1.7 min each on 16 vCPUs (AMD EPYC).", "Our DFT code, r²SCAN single point with band energies (24 atoms, 32 k-points, bands at 4 k-points): 22 s on 4 vCPUs (AMD EPYC).", "Our DFT code, r²SCAN DFPT permittivity and Born charges with their ground state (24 atoms, 3×3×3 k-mesh): 12 min on 16 vCPUs (AMD EPYC).", "Our DFT code, r²SCAN DFPT Γ-point phonons with their ground state (24 atoms, 3×3×3 k-mesh): 35 min on 16 vCPUs (AMD EPYC).", "pydefect, finite-size charge corrections, 10 runs: 2 to 4 s each on 4 vCPUs, summing to 25 s.", "Its runs, timed or not, include those on the perfect crystal, and the semilocal search for the defect's structures."]}}